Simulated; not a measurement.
{"step": "SiH2I2* → SiHI2* + H*", "covered_by": "I*, 13 in the cell, or 8.2 a nm²", "face": "MnP-type RhSi(011)", "about": "Part of a network of reactions for the thermal atomic layer deposition of RhSi on itself. The slab was cut from the crystal at rev-vdW-DF2's lattice (a = 5.570, b = 3.107, c = 6.393 Å), and is 7.0 Å thick, with its lowest 50% of atoms held and Si outermost. In rev-vdW-DF2 it had the lowest surface energy of 38 endings of 9 low-index faces that aren't polar, each in its smallest cell, at chemical potentials midway between those of the film's equilibria with its two neighbouring solids. In rev-vdW-DF2's tests of this slab with Cl, CO and an adatom, a finer k-mesh than the energies' moved an energy of adsorption by up to 0.02 eV (1.2%), and more held layers by 0.05 eV (3.8%), where the percentages are of those energies' mean size. The film is taken to be this form of the crystal, though it may grow in another, or be amorphous.", "method": "Plane-wave PAW DFT in our DFT code. rev-vdW-DF2 made the structures and vibrations, from starts that learned potentials proposed, and r²SCAN+rVV10, optB88-vdW and RPBE are single points on those structures. optB88-vdW is close kin to rev-vdW-DF2, so their agreement shows little. RPBE has no dispersion, so it binds large fragments too weakly, to the slab and to each other. A star marks what is adsorbed. Energies are electronic, with no zero-point energy unless they say so. PET-MAD ran with D3 dispersion. The slab is Rh48Si48, with its lowest 48 atoms held, in a cell of 1.58 nm² by 27.5 Å, with a dipole correction. Its k-mesh is 2×2 shifted for structures and 2×2 shifted for energies, which are extrapolated from a Gaussian smearing of 0.2 eV. Each energy had a search for lower electronic states. rev-vdW-DF2's also tested for a magnet, and the other methods have spin only where it found one. In a bond or a structure the slab's atoms are marked (s) and the layer's (l), and z is from the slab's highest atom under the layer alone. Atoms count as bonded within 1.22 times the sum of their covalent radii plus 0.1 Å, and hollows of different stacking aren't told apart. Wavenumbers are with the slab held still, so by the reduced mass the stretch of a bond to one of its atoms is too low, by up to about half where that atom is much the lighter. The layer is held still too, so the stretch of a heavy atom's bond to one of its light atoms can be several times too low. The layer's copies are spectators, and whatever the equation names is added to them. Every structure has that same count, which stay whole on the slab but are arranged anew, and its energy is taken against the layer alone, as its own search arranged it, which needn't be the lowest way. What is added can squeeze the spectators into the rest of a small cell, which can cost more than on a wide face at this coverage. Only a metal atom that is added, bare or in a complex, may bond to spectators, and not if one of its ligands is their like. Any other bond to one counts as another species, and so as another step. Whether such a layer would form, or last at a process's temperature, isn't tested here. Each reactant and product is at its lowest found, in a cell of its own with the whole layer. But SiH2I2* was sought by landing the free molecule, so a lower form may lie behind a barrier. A path may pass through such a form, and the values still count from the given one.", "the_layer_alone_in_rev-vdW-DF2": {"copies_by_their_bonds": {"I to 1 Si": 6, "I to 2 Rh and 1 Si": 4, "I to 2 Rh": 3}}, "search": "The learned potential PET-MAD began 36 scans and 80 guesses with the bonds half made, tried tops in 144 further arrangements of the spectators, and refined the lowest.", "known_errors": ["Against 15 barriers of small molecules on Ru, Rh, Ir and NiAl, derived from measurements (three are those of functionals that match molecular beams, one of them RPBE), the mean absolute error was 0.41 eV (46% of the mean size) in rev-vdW-DF2, 0.50 (55%) in r²SCAN+rVV10, 0.35 (39%) in optB88-vdW and 0.16 (18%) in RPBE. On average rev-vdW-DF2 put the 7 from the gas 0.56 eV (77%) too low, the 5 splittings on the surface 0.29 eV (31%) too low and the 3 recombinations 0.28 eV (22%) too high. In rev-vdW-DF2, 29 differences between them of over 0.2 eV (0.87 on average) were 58% off, and 86% had the right sign. So rev-vdW-DF2 missed our pass mark (0.2 eV and 25%, with differences under 50% off and 85% right in sign). RPBE met it. Trends between faces are barely tested. No measured case had a halogen, a precursor or a large ligand, or was on Mo or a silicide.", "That check is of clean faces. Among spectators only two values were checked, water's binding among O on Ru and CO's barrier to burning among O on Rh (with 0.44 of a layer, against the measured 0.5), and the mean absolute error was 0.18 eV (20% of the mean size) in rev-vdW-DF2, 0.33 (37%) in r²SCAN+rVV10, 0.18 (21%) in optB88-vdW and 0.27 (30%) in RPBE. These are too few for a pass.", "A lower arrangement may exist. A fragment that is no step's reactant has seldom had such a start.", "Of 161 random states and tops on covered faces, a search twice as long from another seed found one lower by over 0.1 eV for 29 (18%), by 1.12 eV at most, and only a higher one for 25. It found one for 1 of the 2 that had none.", "In 14 random cases with no spin in the narrower cells, VASP's r²SCAN+rVV10 gave the saddles' heights over their two ends within 0.008 eV of this program's on average (1.0% of their mean size), and 0.04 eV at worst."], "outcome": "Its barrier is unknown, which doesn't show that the step is slow. At the top that was found, a spectator had reacted or been pushed off, or an atom of the slab had left its site. That may mean that the layer leaves it no room or reacts with it, or only that the search failed.", "reaction_energy_eV": {"covered": {"rev-vdW-DF2": 1.01, "r²SCAN+rVV10": 1.41, "optB88-vdW": 1.39, "RPBE": 2.53, "range": "1.52 eV, 96% of their mean size (0.40 eV without RPBE)", "signs": "agree"}, "clean": {"rev-vdW-DF2": -1.41, "r²SCAN+rVV10": -1.56, "optB88-vdW": -1.31, "RPBE": -1.32}}, "notes": ["SiH2I2* is bound differently on the clean face (I to 1 Rh), so the two faces' values are of unlike states."], "doubts": ["Some of these results are doubtful; see the notes after them."], "notes_on_the_results": {"doubts": ["In rev-vdW-DF2 1 of 5 starts of SiH2I2* on the clean face didn't stay as they were. The lowest of those became SiHI2* + H*, 0.65 eV below the given state, which may be short-lived.", "On PET-MAD 15 of 112 starts of SiH2I2* on the clean face broke up, so it may split as it lands. Its state is only the lowest that stayed whole.", "In rev-vdW-DF2 3 of 5 starts of SiHI2* on the clean face didn't stay as they were. The lowest of those became SiHI* + I*, 0.43 eV below the given state, which may be short-lived."]}, "run_times": ["a search for a fragment's layers with the learned potential PET-MAD (116 atoms): 2,621 s on 16 vCPUs (AMD EPYC).", "anneals by molecular dynamics, and relaxations with a learned potential, and not DFT (109 atoms): 103 s on one shared H100.", "relaxations with a learned potential, and not DFT (109 atoms): 1 s on one shared H100.", "rev-vdW-DF2 relaxation of a slab in our DFT code, 4 runs (109 atoms): 130 to 286 s each on 16 vCPUs (AMD EPYC, Intel Xeon).", "rev-vdW-DF2 single point on a slab in our DFT code, with a search for lower electronic states, 4 runs (109 to 114 atoms): 40 to 821 s each on 16 vCPUs (AMD EPYC, Intel Xeon).", "a search for a fragment's poses with the learned potential PET-MAD (101 atoms): 701 s on 16 vCPUs (AMD EPYC).", "a search for a step's saddles with the learned potential PET-MAD, 2 runs (101 to 114 atoms): 1,677 to 2,311 s each on 16 vCPUs (AMD EPYC, Intel Xeon).", "a search for a fragment's poses among spectators with the learned potential PET-MAD (114 atoms): 351 s on 16 vCPUs (AMD EPYC).", "rev-vdW-DF2 search for a saddle and its ends in our DFT code, with the learned potential PET-MAD choosing the steps (114 atoms): 5,343 s on 16 vCPUs (Intel Xeon).", "r²SCAN+rVV10 single point on a slab in our DFT code, with a search for lower electronic states, 2 runs (109 to 114 atoms): 229 to 368 s each on 16 vCPUs (Intel Xeon).", "optB88-vdW single point on a slab in our DFT code, with a search for lower electronic states, 2 runs (109 to 114 atoms): 65 to 92 s each on 16 vCPUs (AMD EPYC, Intel Xeon).", "RPBE single point on a slab in our DFT code, with a search for lower electronic states, 2 runs (109 to 114 atoms): 25 to 80 s each on 16 vCPUs (AMD EPYC, Intel Xeon).", "rev-vdW-DF2 force constants of an adsorbate by finite differences in our DFT code (114 atoms): 1,441 s on 16 vCPUs (Intel Xeon)."]}